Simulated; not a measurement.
{"formula": "TlBa2PrCu2O7", "space_group": "P4/mmm", "property": "magnetic ground state among collinear orders", "method": {"name": "r²SCAN+U (U = 3 eV on Cu)", "program": "our DFT code", "known_error": "It can choose the wrong order, or give one to a crystal that really has none, and on three antiferromagnets of divalent Cu in our tests, r²SCAN with a U made the strongest coupling 1.3 to 1.9 times the measured one. Its competing phases and elements may have used one too. Put on one zero, their energies agreed within 0.13 meV per atom in nine of ten, but about one magnetic run in fifty ended in another state."}, "notes": ["The moments are spins alone, and a site's is that within a sphere whose radius is about 0.4 of its atom's shortest bond.", "The values with spin–orbit coupling rest on a further run, with no atom moved and the spins started along c. All the others leave it out. That run, and the one without it on the same k-points, are VASP's in r²SCAN+U, since our DFT code can't add it with our PAW files that hold 4f electrons in the core. VASP's hold them there too.", "Pr is calculated as trivalent, with its 4f electrons held in the core, so their moment and levels are left out. Its PAW file is pslibrary's, regenerated with an added f projector that was set by agreement with VASP.", "Pr's filled 4f level can really lie above the anions' bands, and narrow the gap greatly.", "VASP's runs for spin–orbit coupling didn't start from the ground state's filling of the orbitals, and with a U they may have ended in others.", "In our tests on ten oxides and oxychlorides of divalent Cu, the gap in r²SCAN with a U missed measured ones by 0.4 eV on average, and was from 1.0 too narrow to 0.4 too wide.", "The ground state's values with spin–orbit coupling are our DFT code's without it, plus the changes that VASP finds in r²SCAN+U, since our DFT code can't add it with our PAW files that hold 4f electrons in the core.", "Where Cu is beyond divalent, the gap and the moments can be false: r²SCAN with a U gave both to LaCuO₃, whose films are paramagnetic metals (Wang et al., arXiv:2504.07369, 2025)."], "caution": "Some of these results are doubtful; see the notes after them.", "values": {"magnetic_order_without_4f_moments": "antiferromagnetic", "kind_of_order_is_decided_in_this_method": true, "net_moment_without_4f_moments_μB_per_formula_unit": 0.0, "site_moments_without_4f_moments_μB": {"Cu": [0.58, -0.58]}, "with_spin_orbit": {"sizes_of_spin_moments_without_4f_moments_μB": {"Cu": 0.63}}, "without_it_on_the_same_k_points": {"sizes_of_spin_moments_without_4f_moments_μB": {"Cu": 0.63}}, "list_of_orders": [{"order": "the ground state's order (spins opposed in all of the Cu–Cu pairs at 3.50 Å, all at 3.90 Å and all at 9.16 Å)", "energy_meV_per_magnetic_atom": -163}, {"order": "spins opposed in all of the Cu–Cu pairs at 3.50 Å, all at 3.90 Å and none at 9.16 Å", "energy_meV_per_magnetic_atom": -163}, {"order": "spins opposed in none of the Cu–Cu pairs at 3.50 Å, all at 3.90 Å and all at 9.16 Å", "energy_meV_per_magnetic_atom": -160}, {"order": "spins opposed in none of the Cu–Cu pairs at 3.50 Å, all at 3.90 Å and none at 9.16 Å", "energy_meV_per_magnetic_atom": -160}, {"order": "parallel spins (0.4 μB on Cu)", "energy_meV_per_magnetic_atom": 0}]}, "structure": {"cell": {"a": 3.902, "c": 12.647}, "sites": [["Tl", "1a", 0, 0, 0], ["Ba", "2h", 0.5, 0.5, 0.2037], ["Pr", "1d", 0.5, 0.5, 0.5], ["Cu", "2g", 0, 0, 0.3621], ["O", "1c", 0.5, 0.5, 0], ["O", "2g", 0, 0, 0.1636], ["O", "4i", 0, 0.5, 0.3773]], "relaxed_in": "r²SCAN+U (U = 3 eV on Cu)", "starting_structure": "a calculated one from the Open Quantum Materials Database"}, "ground_state": {"method": "r²SCAN+U", "program": "our DFT code", "energy_above_hull_meV_per_atom": 0}, "notes_on_the_results": {"notes": ["By their coarse meshes of k-points, the list's energies can be several meV off.", "Spins are opposed in all of the Cu–Cu pairs at 3.49 Å and in all at 3.90 Å. The spins form (112) layers 1.1 to 1.4 Å apart, two up and two down. The pairs that O bridges at over 140° are Cu–O–Cu at 3.90 Å (169°), all opposed.", "This is the lowest state found from 13 collinear starts. The list's distances and energies, per Cu, are from rougher runs with fewer k-points, on the structure relaxed from parallel spins. With the two compared states relaxed and with the full k-points, this state lies 165 meV per Cu below parallel spins. The list leaves out further states, from −78 up. In the list, the state at 0 is a metal.", "The electrons with a U may settle in several states, and this is the lowest that a search found in this cell."]}}